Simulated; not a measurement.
{"formula": "NiCo2Te6", "space_group": "P-31m", "property": "relaxed structure and formation energy", "method": {"name": "r²SCAN+rVV10", "program": "dft", "known_error": "On layered crystals in our tests, it missed measured formation enthalpies by 0.08 eV per atom and volumes by 1.9% on average. Its competing phases and elements may have used any of our builds. Put on one zero, their energies agreed within 0.13 meV per atom in nine of ten, but about one magnetic run in fifty ended in another state."}, "notes": ["A learned potential took the relaxation's first steps, and DFT finished it. No distortion of lower symmetry was looked for, except any that an order of spins or orbitals brings, so the crystal may be unstable against one.", "The values with spin–orbit coupling rest on a further run, with no atom moved. All the others leave it out.", "The hull is built from a list of measured and predicted phases of these elements, in the same method. Most of those were relaxed by a learned potential and then loosely by DFT, which in a few left the potential's cell as it was.", "In our tests the cohesive energies of 22 transition metals missed by 0.4 eV per atom on average, and a compound carries its elements' errors in proportion.", "The states at the Fermi level are averaged over about 0.1 eV.", "The formation energy is relative to ferromagnetic fcc Ni, ferromagnetic fcc Co (lower in r²SCAN+rVV10 than its usual form) and trigonal Te.", "Our list of phases has no other structure of this formula, so none was compared."], "values": {"formation_energy_eV_per_atom": -0.208, "energy_above_hull_meV_per_atom": 5, "cohesive_energy_eV_per_atom": 3.53, "band_gap_eV": 0.0, "states_at_fermi_level_per_eV_per_atom": 0.39, "unenhanced_sommerfeld_coefficient_mJ_per_K2_per_mol_of_atoms": 0.91, "density_g_per_cm3": 7.71, "volume_Å3_per_atom": 22.55, "magnetic_order": "none", "formation_energy_with_spin_orbit_eV_per_atom": -0.209, "band_gap_with_spin_orbit_eV": 0.0, "states_at_fermi_level_with_spin_orbit_per_eV_per_atom": 0.38, "dimensions_of_bonding": 2, "is_polar": false, "nearest_neighbours_Å": {"Co–Te": 2.53, "Ni–Te": 2.57}, "neighbours": {"Ni": "6 Te at 2.57 Å [NiTe₆ octahedron, angles 83 to 97°]", "Co": "6 Te at 2.53 Å [CoTe₆ octahedron, angles 83 to 96°]", "Te": "2 Co at 2.53 Å and 1 Ni at 2.57 Å"}, "shortest_distances_of_other_pairs_Å": {"Ni–Co": 3.8, "Co–Co": 3.8}, "lowest_mixture_of_other_formulas": [{"formula": "NiCoTe4", "space_group": "P2/m", "share_of_atoms": 0.667, "formation_energy_eV_per_atom": -0.223, "structure_is_from": "the Materials Project"}, {"formula": "CoTe2", "space_group": "Pnnm", "share_of_atoms": 0.333, "formation_energy_eV_per_atom": -0.192, "structure_is_from": "the Materials Project"}], "energy_above_that_mixture_meV_per_atom": 5}, "structure": {"cell": {"a": 6.573, "c": 5.424}, "sites": [["Ni", "1a", 0, 0, 0], ["Co", "2c", "1/3", "2/3", 0], ["Te", "6k", 0.3374, 0, 0.239]], "relaxed_in": "r²SCAN+rVV10", "before_relaxation": {"source": "a calculated one from the Alexandria database", "space_group": "P-31m", "cell": {"a": 6.636, "c": 5.473}, "sites": [["Ni", "1a", 0, 0, 0], ["Co", "2c", "1/3", "2/3", 0], ["Te", "6k", 0.3381, 0, 0.2374]]}}, "notes_on_the_results": {"notes": ["Through its 6 Te, Ni shares edges with 6 Co. Through its 6 Te, Co shares edges with 3 Ni and 3 Co.", "The strongest bonds, judged by their lengths, form layers, and the shortest contact between those is Te–Te at 3.55 Å.", "The relaxed crystal is itself among the listed phases, one from Alexandria.", "No lower state came from starting with parallel or opposed spins."]}, "run_times": {"relaxation_and_ground_state": ["The learned potential PET-OMat, first guess at the structure, which DFT may not use (9 atoms): 7 s on 4 vCPUs (Intel Xeon).", "r²SCAN+rVV10 single point, 11 runs (9 atoms): from 9 s (162 k-points, light settings) to 31 s (175 k-points, spin-polarised, light settings) on 4 vCPUs (AMD EPYC), summing to 3.5 min.", "r²SCAN+rVV10 single point, 7 runs (18 atoms, spin-polarised, light settings): from 15 s (81 k-points) to 47 s (96 k-points) on 16 vCPUs (AMD EPYC), summing to 2.8 min.", "r²SCAN+rVV10 relaxation, 2 runs (9 atoms): 10 s (252 k-points, 5 steps) and 14 s (576 k-points, 4 steps) on 16 vCPUs (AMD EPYC).", "r²SCAN+rVV10 single point with band energies (9 atoms, 288 k-points, bands at 138 k-points): 7 s on 16 vCPUs (AMD EPYC).", "r²SCAN+rVV10 single point with density of states (9 atoms, 96 k-points, 768-point k-mesh for the density of states): 7 s on 16 vCPUs (AMD EPYC).", "r²SCAN+rVV10+SOC single point with density of states (9 atoms, 96 k-points, 768-point k-mesh for the density of states): 22 s on 16 vCPUs (AMD EPYC).", "Together these used 76 vCPU-minutes."]}}